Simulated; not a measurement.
{"formula": "CsK2PuF6", "space_group": "R3", "property": "electric field gradients and quadrupole couplings", "method": {"name": "r²SCAN+U (U = 1 eV on Pu)", "program": "dft", "known_error": "In our tests on 74 crystals, none a known magnet or with a U, 83 quadrupole couplings lay typically 10% from the measured ones, but small ones can be far off, and in four salts with nearly degenerate d orbitals Fe's Mössbauer splittings were mostly 1.6 to 3 times too large."}, "notes": ["The gradients are for atoms at rest. Vzz is the tensor's principal value of largest size. A coupling is the size of eQVzz/h, for the isotope's tabulated quadrupole moment Q (Stone, IAEA, INDC(NDS)-0833, 2021). A site's number counts its element's sites in the structure's order.", "Spin–orbit coupling is left out, which can move the gradients at and beside Pu. In our tests it moved some heavy elements' by next to nothing, and Bi's in Bi₂Se₃ by over half.", "The remaining notes are on the crystal's structure and ground state.", "With spin–orbit coupling a gap in r²SCAN+U is usually too narrow, so it needn't be nearer the real one than the gap without.", "r²SCAN+U can choose the wrong magnetic order, or give one to a crystal that really has none."], "caution": "The crystal's structure or ground state is in some doubt; see the notes after the results.", "values": {"sites": {"Cs": {"Vzz_1e21_V_per_m2": 5.81, "asymmetry": 0.17, "isotope": "133Cs", "quadrupole_coupling_size_MHz": 0.482, "highest_NQR_line_MHz": 0.103}, "K1": {"Vzz_1e21_V_per_m2": 2.08, "asymmetry": 0.16, "Vzz_axis": "at 64° to its shortest bond (to F)", "isotope": "39K", "quadrupole_coupling_size_MHz": 3.03, "highest_NQR_line_MHz": 1.52}, "K2": {"Vzz_1e21_V_per_m2": -0.28, "asymmetry": 0.63, "Vzz_axis": "at 83° to its shortest bond (to F)", "isotope": "39K", "quadrupole_coupling_size_MHz": 0.415, "highest_NQR_line_MHz": 0.221}, "Pu": {"Vzz_1e21_V_per_m2": null}, "F1": {"Vzz_1e21_V_per_m2": 1.55, "asymmetry": 0.42}, "F2": {"Vzz_1e21_V_per_m2": 2.23, "asymmetry": 0.55}}}, "structure": {"cell": {"a": 6.686, "c": 17.259}, "sites": [["Cs", "3a", 0, 0, 0], ["K", "3a", 0, 0, 0.2177], ["K", "3a", 0, 0, 0.7302], ["Pu", "3a", 0, 0, 0.5182], ["F", "9b", 0.0361, 0.3479, 0.1256], ["F", "9b", 0.0991, 0.7037, 0.274]], "relaxed_in": "r²SCAN+U (U = 1 eV on Pu)", "starting_structure": "a calculated one from the Alexandria database"}, "ground_state": {"method": "r²SCAN+U", "program": "dft", "energy_above_hull_meV_per_atom": 49, "magnetic_order": "ferromagnetic", "kind_of_order_is_decided_in_this_method": false}, "notes_on_the_results": {"notes": ["In 10²¹ V/m², Vzz comes out as +11.3 (asymmetry 0.34) at Pu. That isn't given as a value, since the f shell may be partly filled, and this calculation can't be relied on for which of its orbitals are filled.", "The gradients are those of the magnetic state, whose order, uneven filling of the orbitals or slight distortion can give a site a gradient or an asymmetry that the structure's symmetry forbids. Where it makes a site's atoms differ, the largest is given. Vzz runs from −0.90 to +1.55 at F1 and from +1.15 to +2.23 at F2. An NQR line leaves out the hyperfine field of that order, which would split it.", "The remaining notes are on the crystal's structure and ground state.", "The ground state's moments on plutonium are the spins alone, without the orbital moments that spin–orbit coupling brings. The real moments on plutonium, and their order, may be quite different, or they may vanish.", "The magnetic order is undecided, since the lowest states are too close to rank with confidence.", "The gap depends on the order: in r²SCAN+U and on the same k-points, another state, with opposed spins and no net moment, has a gap that is 0.06 eV wider.", "An order of the f orbitals strains the crystal by up to 0.6% and shifts atoms by up to 0.07 Å, which is averaged out in the structure that is given.", "The electrons with a U may settle in several states, and this is the lowest that a search found in this cell."]}, "run_times": {"this_property": ["r²SCAN+U single point with electric field gradients (10 atoms, 210 k-points, spin-polarised): 2.3 min on 16 vCPUs (Intel Xeon)."]}}